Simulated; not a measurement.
{"formula": "Ca2NiPt2", "space_group": "Immm", "property": "optical response and colour of a metal", "method": {"name": "r²SCAN", "program": "dft", "known_error": "In our tests on 21 metals, its reflectance near 633 nm missed the measured one by 4 percentage points in the median, but by 19 to 28 in copper, TiN and AuAl₂, and in an earlier test by 38 in VN."}, "notes": ["The spectrum is that of independent particles, without local fields or spin–orbit coupling. The free electrons' damping isn't calculated, but taken as 0.1 eV. The transitions between bands are smeared by 0.1 eV, and their lifetimes, which would smooth peaks and dips, are left out.", "A reflectance is a flat surface's at normal incidence, and the colour is that of its mirror reflection in daylight. They and ε are means over polarisations. The film is free-standing and has that mean ε, and the sunlight is AM1.5G. The sphere is far smaller than the wavelength, and a value for a range is a mean over photon energy.", "The lowest plasmon is taken as the first energy at which ε₁ rises through zero with an ε₂ under 2, or under 5 if that zero is sharp. The strongest peak of energy loss can lie far higher."], "values": {"unscreened_plasma_energy_of_free_electrons_eV": 3.54, "least_unscreened_plasma_energy_over_polarisations_eV": 2.67, "polarisation_of_plasmon_and_onset": "along b", "lowest_plasmon_eV": 7.8, "interband_onset_eV": null, "reflectance_percent": {"450 nm": 48, "550 nm": 49, "633 nm": 50, "650 nm": 50}, "permittivity_at_633_nm": {"ε1": -1.6, "ε2": 14}, "interband_ε2": {"0.5 eV": 79, "0.75 eV": 35, "1 eV": 23, "1.25 eV": 16, "1.5 eV": 14, "2 eV": 14, "3 eV": 8.5, "5 eV": 7.4}, "plasmonic_quality_−ε1/ε2_at_633_nm": 0.11, "colour_CIELAB": {"L*": 75, "a*": 1, "b*": 1, "C*": 1}, "sunlight_absorbed_by_an_opaque_piece_percent": 46, "daylight_through_a_10_nm_film_percent": 34, "width_of_hyperbolic_range_eV": 0.0, "absorption_of_a_small_sphere_in_water_um2_per_um3": {"400 to 700 nm": 18, "700 to 1350 nm": 6.4}, "mean_interband_ε2_from_800_to_2500_nm": 29}, "structure": {"cell": {"a": 4.241, "b": 5.418, "c": 8.665}, "sites": [["Ca", "4i", 0, 0, 0.3036], ["Ni", "2b", 0, 0.5, 0.5], ["Pt", "4g", 0, 0.251, 0]], "relaxed_in": "r²SCAN", "starting_structure": "a calculated one from the Open Quantum Materials Database"}, "ground_state": {"method": "r²SCAN", "program": "dft", "energy_above_hull_meV_per_atom": 12, "magnetic_order": "none"}, "notes_on_the_results": {"notes": ["The free electrons' plasma energy is 3.54 eV (3.8 along a, 4.0 along b and 2.7 along c). The plasmon is given for light polarised along b, where the crystal conducts best. With the transitions between bands, the lowest plasmon lies at 7.80 eV, where that polarisation's ε₁ rises through zero and ε₂, with the free electrons' part, is 1.6. By axis, the lowest plasmons are: none under 8 eV (a zero at 4.25 eV is too damped) along a, 7.80 eV along b and none under 8 eV (a zero at 0.77 eV is too damped) along c.", "Up to 8 eV, the mean ε₂ of the transitions between bands has a local peak of 8.3 at 4.8 eV. For light polarised along b, the ε₂ of the transitions between bands is already over 1 at 0.3 eV, the lowest energy that is looked at, so no onset is given. A clear window, in which it stays under 1 just above the plasmon, is looked for only where the plasmon lies under 5 eV.", "At 633 nm, by axis, ε is −3.5 + 18i along a, −7.8 + 17i along b and 6.4 + 8.4i along c. Depending on the polarisation, it reflects 56% along a, 62% along b and 33% along c, a contrast of 29 points.", "The absorption of a small sphere of it in water has no strong, clear peak between 0.5 and 5 eV, but rises to 76 μm² per μm³ by 5 eV. The sphere's plasmon needs ε₁ near −3.5 and a small ε₂.", "From 0.78 eV to 5.11 eV, ε₁ is negative for one polarisation and positive for another, and that is the widest of several such stretches. But to count as hyperbolic it has to be larger in size than ε₂ in both, and no such range is 0.05 eV wide. Within that stretch it comes nearest at 1.00 eV, where ε is −23 + 23i along a, −32 + 43i along b and 6.2 + 6.4i along c."]}, "run_times": {"this_property": ["r²SCAN single point with independent-particle optics (5 atoms, 600 k-points, 55 empty bands, k·p interpolation between the k-points): 7.8 min on 4 vCPUs (AMD EPYC)."]}}